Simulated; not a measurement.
{"formula": "Co2Sn3S3", "space_group": "R-3", "property": "Bader charges", "method": {"name": "r²SCAN, with Bader's analysis of the density", "program": "our DFT code", "known_error": "In our tests on over 100 crystals, our DFT code's and VASP's mean charges of an element differed by 0.01 e in the median, and by about 0.3 e at most, in perchlorates, where our DFT code's match a calculation with all the electrons."}, "notes": ["A Bader charge is not an oxidation state: in a salt it's usually smaller, and in an alloy it also counts how the atoms share the space.", "Our own script averages the atoms' charges, and gives any maximum of the density on a bond between two like atoms of a non-metal or metalloid to those atoms.", "The values leave out spin–orbit coupling."], "values": {"mean_charges_e": {"Co": 0.1, "Sn": 0.78, "S": -0.85}, "mean_basin_volumes_Å3": {"Co": 12.1, "Sn": 20.6, "S": 21.3}}, "structure": {"cell": {"a": 11.955, "c": 14.602}, "sites": [["Co", "6c", 0, 0, 0.2379], ["Co", "18f", -0.0003, 0.4944, 0.2372], ["Sn", "18f", 0.0106, 0.1714, 0.3399], ["Sn", "18f", 0.0617, 0.6058, 0.6059], ["S", "18f", 0.0114, 0.1744, 0.834], ["S", "18f", 0.0545, 0.6053, 0.1044]], "relaxed_in": "r²SCAN", "starting_structure": "a calculated one from the Alexandria database"}, "ground_state": {"method": "r²SCAN", "program": "our DFT code", "energy_above_hull_meV_per_atom": 0, "magnetic_order": "none"}, "notes_on_the_results": {"notes": ["The remaining notes are on the crystal's structure and ground state.", "At its size, the gap in r²SCAN is typically 20 to 40% too narrow, by our tests, and can be under half the real one."]}, "run_times": {"this_property": ["Our DFT code, r²SCAN single point with Bader charges (32 atoms, 81 k-points): 35 s on 16 vCPUs (AMD EPYC)."]}}